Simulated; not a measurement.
{"formula": "BaTaNbS6", "space_group": "P3", "property": "refractive index and optical absorption", "method": {"name": "r²SCAN+rVV10 by independent particles, moved to HSE06's gap, without excitons, local fields, phonons or spin–orbit coupling", "program": "dft", "known_error": "In our tests on 54 crystals with direct gaps over 1.2 eV, it missed the refractive index measured below the gap by 3% on average, while Abbe numbers were about a quarter too high, and absorption near the edge was often only half the measured."}, "notes": ["The onsets share the error of HSE06's gap. In our tests on 150 semiconductors to which it gave 1 to 4 eV, HSE06 missed the measured gap by 0.3 eV on average, and was up to about 1 eV too narrow in ionic ones.", "Coordinates of k are in the reciprocal axes of the conventional cell.", "The remaining notes are on the crystal's structure and ground state.", "The gap in r²SCAN+rVV10 is typically 20 to 30% too narrow, by our tests."], "caution": "Some of these results are doubtful; see the notes after them.", "values": {"refractive_index_at_long_wavelengths": 2.91, "electronic_permittivity": 8.49, "refractive_index_at_589_nm": 3.83, "refractive_index_at_589_nm_by_polarisation": {"across c": 3.99, "along c": 3.51}, "birefringence_at_long_wavelengths": 0.211, "birefringence_at_589_nm": 0.48, "abbe_number": null, "onset_of_direct_absorption_at_1_per_μm_eV": 2.01, "onset_above_band_gap_eV": 0.22, "onset_of_direct_absorption_at_10_per_μm_eV": 2.1, "direct_absorption_at_589_nm_per_μm": 10, "efficiency_of_an_ideal_solar_cell_0.5_μm_thick_by_direct_absorption_percent": 19.6}, "structure": {"cell": {"a": 6.335, "c": 6.305}, "sites": [["Ba", "1a", 0, 0, 0], ["Ta", "1b", "1/3", "2/3", 0.3879], ["Nb", "1c", "2/3", "1/3", 0.4125], ["S", "3d", 0.0043, 0.3545, 0.6054], ["S", "3d", 0.478, 0.4741, 0.1413]], "relaxed_in": "r²SCAN+rVV10", "starting_structure": "a calculated one from the Alexandria database"}, "ground_state": {"method": "r²SCAN+rVV10", "program": "dft", "energy_above_hull_meV_per_atom": 69, "magnetic_order": "none"}, "notes_on_the_results": {"notes": ["Every transition is moved up by 0.53 eV, which makes the least direct gap 2.01 eV, as in HSE06. The band gap in HSE06 is 1.80 eV, and without phonons nothing is absorbed between the two.", "The transition across r²SCAN+rVV10's least direct gap, at a point near k = (0, 0.32, 0.02), is weak: its Kane energy 2|p|²/m is 0.55 eV, as a mean over polarisations (0.75 across c and 0.15 along c). No transition at that point up to 3.0 eV higher has a mean Kane energy of 1 eV. But absorption is strong just above that gap, so the transition across the least direct gap doesn't describe the edge.", "The polarisations' onsets lie close together: their spread, from where one reaches 1 per μm to where all do, is 0.01 eV.", "Up to 9 eV, the mean ε₂, smoothed by 0.1 eV, has peaks of 9.9 at 2.5 eV, 9.7 at 3.4 eV and 7.5 at 6.1 eV.", "Light of 589 nm lies above the direct gap, so the index there is the real part of a complex one, which we haven't tested and which can change fast with the wavelength. The mean index rises by 0.0348 from 656 to 486 nm, for an Abbe number of 81.1, which doesn't count, since the crystal absorbs at or near those wavelengths.", "Sunlight (AM1.5G) offers 19.8 mA/cm² above the band gap of 1.80 eV, of which a film 500 nm thick on a mirror, with no reflection at its front, absorbs 14.3 by direct transitions. With only the radiative loss of a perfect absorber with that gap, a film's efficiency would be 19.6%.", "Spin–orbit coupling, which is left out, narrows the least direct gap by 0.07 eV, and may move the onsets by as much.", "The remaining notes are on the crystal's structure and ground state.", "The crystal's relaxation moved far from the starting structure."]}, "run_times": {"this_property": ["HSE06 single point with band energies (9 atoms, 81 k-points, bands at 4 k-points): 31 s on 16 vCPUs (AMD EPYC).", "r²SCAN+rVV10 single point with independent-particle optics, 2 runs (9 atoms, 96 k-points): 27 s (1 k-point for the optics, 29 empty bands) and 13 min (56 empty bands, k·p interpolation between the k-points) on 4 vCPUs (AMD EPYC).", "Together these used 62 vCPU-minutes."]}}